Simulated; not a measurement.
{"fragment": "Mo", "formula": "Mo", "covered_by": "C*, 8 in the cell, or 7.1 a nm²", "face": "Mo(110)", "about": "Part of a network of reactions for the thermal atomic layer deposition of Mo on itself. The slab was cut from the crystal at rev-vdW-DF2's lattice (a = 3.149 Å), and is 6.7 Å thick, with its lowest 50% of atoms held. In rev-vdW-DF2's tests of this slab with Cl, CO and an adatom, a finer k-mesh than the energies' moved an energy of adsorption by up to 0.03 eV (1.5%), a wider cell (where the site was the same) by 0.02 eV (0.8%), and more held layers by 0.02 eV (0.9%), where the percentages are of those energies' mean size. ", "method": "Plane-wave PAW DFT in our DFT code. rev-vdW-DF2 made the structures and vibrations, from starts that learned potentials proposed, and r²SCAN+rVV10, optB88-vdW and RPBE are single points on those structures. optB88-vdW is close kin to rev-vdW-DF2, so their agreement shows little. RPBE has no dispersion, so it binds large fragments too weakly, to the slab and to each other. A star marks what is adsorbed. Energies are electronic, with no zero-point energy unless they say so. PET-MAD ran with D3 dispersion. The slab is Mo64, with its lowest 32 atoms held, in a cell of 1.12 nm² by 22.5 Å, with a dipole correction. Its k-mesh is 2×2 shifted for structures and 3×3 for energies, which are extrapolated from a Gaussian smearing of 0.2 eV. Each energy had a search for lower electronic states. rev-vdW-DF2's also tested for a magnet, and the other methods have spin only where it found one. In a bond or a structure the slab's atoms are marked (s) and the layer's (l), and z is from the slab's highest atom under the layer alone. Atoms count as bonded within 1.22 times the sum of their covalent radii plus 0.1 Å, and hollows of different stacking aren't told apart. Wavenumbers are with the slab held still, so by the reduced mass the stretch of a bond to one of its atoms is too low, by up to about half where that atom is much the lighter. The layer is held still too, so the stretch of a heavy atom's bond to one of its light atoms can be several times too low. The layer's copies are spectators, and whatever the equation names is added to them. Every structure has that same count, which stay whole on the slab but are arranged anew, and its energy is taken against the layer alone, as its own search arranged it, which needn't be the lowest way. What is added can squeeze the spectators into the rest of a small cell, which can cost more than on a wide face at this coverage. Only a metal atom that is added, bare or in a complex, may bond to spectators, and not if one of its ligands is their like. Any other bond to one counts as another species, and so as another step. Whether such a layer would form, or last at a process's temperature, isn't tested here.", "the_layer_alone_in_rev-vdW-DF2": {"copies_by_their_bonds": {"C to 4 Mo": 4, "C to 5 Mo": 3, "C to 3 Mo": 1}, "it_rebuilds_the_face": "It moves atoms of the slab by up to about 1.6 Å."}, "known_errors": ["Against 9 binding energies of H, O and small molecules on Ru, Rh and Ir, derived from measurements, the mean absolute error was 0.33 eV (29% of the mean size) in rev-vdW-DF2, 0.49 (43%) in r²SCAN+rVV10, 0.33 (29%) in optB88-vdW and 0.29 (25%) in RPBE. In rev-vdW-DF2, all of them were too strong. RPBE's error is mostly that of NH₃ and two alkanes, which it binds too weakly or not at all. In rev-vdW-DF2, 7 differences between them of over 0.2 eV (0.61 on average) were 25% off, and 100% had the right sign. So rev-vdW-DF2 missed our pass mark (0.2 eV and 25%, with differences under 50% off and 85% right in sign). Trends between faces are barely tested. No measured case had a halogen, a precursor or a large ligand, or was on Mo or a compound.", "That check is of clean faces. Among spectators only two values were checked, water's binding among O on Ru and CO's barrier to burning among O on Rh (with 0.44 of a layer, against the measured 0.5), and the mean absolute error was 0.18 eV (20% of the mean size) in rev-vdW-DF2, 0.33 (37%) in r²SCAN+rVV10, 0.18 (21%) in optB88-vdW and 0.27 (30%) in RPBE. These are too few for a pass.", "A lower arrangement may exist. A fragment that is no step's reactant has seldom had such a start.", "Of 161 random states and tops on covered faces, a search twice as long from another seed found one lower by over 0.1 eV for 29 (18%), by 1.12 eV at most, and only a higher one for 25. It found one for 1 of the 2 that had none.", "In 14 random cases with no spin in the narrower cells, VASP's r²SCAN+rVV10 gave the saddles' heights over their two ends within 0.008 eV of this program's on average (1.0% of their mean size), and 0.04 eV at worst."], "search": "The learned potential PET-MAD relaxed 72 starts, and then 32 changes to the lowest. Some were set aside, as two spectators came within bonding distance (2 starts). Another learned potential relaxed the lowest again. DFT relaxed 3 of the proposed structures.", "reaction": "Mo(solid) → Mo*", "its_energy_eV": {"covered": {"r²SCAN+rVV10": -0.33, "optB88-vdW": -0.29, "RPBE": -0.35, "signs": "agree"}, "clean": {"rev-vdW-DF2": 1.12, "r²SCAN+rVV10": 1.18, "optB88-vdW": 1.03, "RPBE": 0.99}}, "rise_from_the_clean_face_eV": {"r²SCAN+rVV10": -1.51, "optB88-vdW": -1.31, "RPBE": -1.34, "signs": "agree"}, "in_rev-vdW-DF2": {"bonded": "Mo to 5 Mo; Mo to a spectator's C (×3)", "bonded_on_the_clean_face": "Mo to 4 Mo", "bonds_to_the_slab_Å": {"Mo1–Mo(s)": [2.55, 2.78, 2.81, 3.02, 3.08]}, "bader_charge_e": 0.96, "work_function_eV": {"the_layer_alone": 4.68, "with_it": 4.62}, "wavenumbers_cm-1": "171 185 251", "to_the_nearest_spectators_Å": ["Mo1–C(l) 1.99", "Mo1–C(l) 2.10", "Mo1–C(l) 2.17"], "structure_Å": "Mo1 0.00 0.00 0.65; Mo(s) -1.48 1.37 -1.25; Mo(s) -0.52 -1.11 -1.59; Mo(s) 1.54 1.32 -1.30; Mo(s) 2.07 -1.34 -1.09; Mo(s) -1.55 -2.63 0.23; C(l) -1.86 -0.39 0.04; C(l) 0.09 2.00 0.02; C(l) 0.53 -2.04 0.16"}, "notes_on_the_results": {"doubts": ["Mo*, with the layer, moves an atom of the slab by about 2.09 Å, so it doesn't simply lie on the face as that was cut."]}, "run_times": ["a search for a fragment's layers with the learned potential PET-MAD (82 atoms): 2,179 s on 16 vCPUs (AMD EPYC).", "anneals by molecular dynamics, and relaxations with a learned potential, and not DFT (72 atoms): 104 s on one shared H100.", "relaxations with a learned potential, and not DFT, 2 runs (72 to 73 atoms): 1 s each on one shared H100.", "rev-vdW-DF2 relaxation of a slab in our DFT code, 8 runs (72 to 73 atoms): 50 to 229 s each on 16 vCPUs (AMD EPYC, Intel Xeon).", "rev-vdW-DF2 single point on a slab in our DFT code, with a search for lower electronic states, 5 runs (72 to 73 atoms): 23 to 974 s each on 16 vCPUs (AMD EPYC, Intel Xeon).", "a search for a fragment's poses with the learned potential PET-MAD (65 atoms): 32 s on 16 vCPUs (AMD EPYC).", "a search for a fragment's poses among spectators with the learned potential PET-MAD (73 atoms): 466 s on 16 vCPUs (Intel Xeon).", "r²SCAN+rVV10 single point on a slab in our DFT code, with a search for lower electronic states, 3 runs (72 to 73 atoms): 113 to 659 s each on 16 vCPUs (AMD EPYC, Intel Xeon).", "optB88-vdW single point on a slab in our DFT code, with a search for lower electronic states, 3 runs (72 to 73 atoms): 35 to 63 s each on 16 vCPUs (AMD EPYC, Intel Xeon).", "RPBE single point on a slab in our DFT code, with a search for lower electronic states, 3 runs (72 to 73 atoms): 35 to 81 s each on 16 vCPUs (AMD EPYC, Intel Xeon).", "rev-vdW-DF2 force constants of an adsorbate by finite differences in our DFT code (73 atoms): 77 s on 16 vCPUs (AMD EPYC)."]}